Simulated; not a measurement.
{"formula": "Eu2W3O12", "space_group": "C2/c", "property": "surface energy and band edges", "of": {"face": "(0 1 0)", "termination": "4 O, with 2 O at 0.37 Å beneath it as cut"}, "method": {"name": "r²SCAN on a slab, with HSE06 for the band edges that are marked so", "program": "dft", "known_error": "Magnets with a gap are untested, and on ten faces of other crystals ionisation energies were on average 0.8 eV too low in r²SCAN and 0.4 eV off in HSE06, and up to 1.7 and 1.1 too low."}, "notes": ["The slab was started in the crystal's magnetic order, and no other was tried at the face.", "Its f electrons can settle in other orbitals than the crystal's, which isn't checked directly. In our tests that moved a metal's surface energy by about 0.1 J/m², and made an oxide's far too high.", "The moments are sizes, for each element's outermost atoms, however deep those lie. Each is within a sphere whose radius is about 0.4 of its atom's shortest bond, so a change in that bond at the face changes the value by that alone.", "The cut breaks 9.6 Eu–O (2.42 to 2.45 Å) bonds per nm², for the two new faces together.", "The slab's atoms weren't shaken in DFT, so any distortion that orders the orbitals at the face may have been missed. In our tests with a U on six faces whose ions have a choice of orbitals, shaking lowered two surface energies, by 12 and 23%.", "The slab is bare and stoichiometric. A learned potential (PET-OMat) chose its cut and starting positions, from which r²SCAN relaxed it, with its middle held. A reconstruction may have been missed.", "The values leave out spin–orbit coupling.", "The remaining notes are on the crystal's structure and ground state.", "r²SCAN puts Eu's filled 4f levels too high, which narrows the gap of a compound of divalent Eu or closes it, and its volume can be 5% too small. It also binds trivalent Eu too weakly, by about 0.6 eV for each Eu atom beyond its usual error, in our test against measurement.", "Beside the open 4f shell of trivalent Ce, Eu or Yb, the gap in r²SCAN usually opens at the 4f levels, and was 4 to 8 times too narrow in our tests on five oxides.", "r²SCAN can choose the wrong magnetic order, or give one to a crystal that really has none."], "caution": "The crystal's structure or ground state is in some doubt; see the notes after the results.", "structure": {"cell": {"a": 7.68, "b": 11.411, "c": 11.499, "beta": 109.36}, "sites": [["Eu", "8f", 0.1642, 0.1234, 0.0926], ["W", "4e", 0, 0.8679, 0.25], ["W", "8f", 0.1458, 0.3926, 0.5542], ["O", "8f", 0.0552, 0.2833, 0.444], ["O", "8f", 0.0568, 0.4642, 0.9204], ["O", "8f", 0.1256, 0.2106, 0.8896], ["O", "8f", 0.1375, 0.0453, 0.456], ["O", "8f", 0.1675, 0.0424, 0.7209], ["O", "8f", 0.2262, 0.3183, 0.6986]], "relaxed_in": "r²SCAN", "starting_structure": "a measured one from the Crystallography Open Database", "slab": {"atoms": 102, "thickness_A": 17.1, "surface_cell": {"a": 7.68, "b": 11.5, "gamma": 109.4}}}, "values": {"surface_energy_J_per_m2": 0.5, "ionisation_energy_eV": 7.94, "electron_affinity_eV": 7.31, "ionisation_energy_hse06_eV": 8.82, "electron_affinity_hse06_eV": 5.53, "gap_at_face_eV": 0.63, "tensile_surface_stress_averaged_over_directions_N_per_m": 0.4, "outer_atoms_move_out_from_slab_middle_A": {"O": {"least": -0.07, "greatest": 0.1}}, "moment_within_spheres_of_topmost_atoms_μB": {"Eu": 5.95}, "their_moment_within_spheres_in_the_crystal_μB": {"Eu": 5.95}}, "ground_state": {"method": "r²SCAN", "program": "dft", "energy_above_hull_meV_per_atom": 0, "magnetic_order": "ferromagnetic", "kind_of_order_is_decided_in_this_method": false}, "notes_on_the_results": {"notes": ["The remaining notes are on the crystal's structure and ground state.", "Its Eu has a moment of about 6 μB, which marks it as trivalent, or nearly so. The real trivalent ion has no moment in its ground state, since its orbital moment, which is left out here, cancels its spin. r²SCAN also puts its one empty majority-spin 4f level at or just above the Fermi level, which closes any real gap or makes it far too narrow.", "The magnetic order is undecided, since the lowest states are too close to rank with confidence."]}, "run_times": {"this_property": ["The learned potential PET-OMat, first guess at the structure, which DFT may not use (34 atoms): 9 s on 4 vCPUs (AMD EPYC).", "The learned potential PET-OMat, screening and relaxations of candidate slabs, 4 runs: from 3.8 min (at most 96 atoms, 1 face) to 32 min (at most 200 atoms, 13 faces) on 16 vCPUs (AMD EPYC), summing to 51 min.", "r²SCAN relaxation in a fixed cell, 5 runs (spin-polarised, cell with vacuum): from 91 s (68 atoms, 6 k-points, 6 steps) to 4.7 min (68 atoms, 8 k-points, 9 steps) on 16 vCPUs (Intel Xeon), summing to 18 min.", "r²SCAN single point, 10 runs (spin-polarised): from 46 s (34 atoms, 9 k-points, cell with vacuum) to 3.4 min (68 atoms, 15 k-points, cell with vacuum) on 16 vCPUs (Intel Xeon), summing to 19 min.", "r²SCAN single point with band energies, 4 runs (spin-polarised): from 25 s (34 atoms, 18 k-points, bands at 1 k-point) to 5.7 min (68 atoms, 25 k-points, bands at 20 k-points, cell with vacuum) on 16 vCPUs (Intel Xeon), summing to 12 min.", "HSE06 single point with band energies (34 atoms, 18 k-points, bands at 3 k-points, spin-polarised): 3.0 min on 16 vCPUs (Intel Xeon).", "HSE06 single point, 2 runs (spin-polarised, cell with vacuum): 4.4 min (34 atoms, 9 k-points) and 14 min (68 atoms, 6 k-points) on 16 vCPUs (Intel Xeon).", "Together these used 32 vCPU-hours.", "These runs were for 3 cuts of its faces together."]}}